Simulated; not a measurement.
{"material": "β-Al₀.₇₅In₀.₂₅GaO₃/β-Al₀.₂₅Ga₁.₇₅O₃ on β-Al₀.₇₅In₀.₂₅GaO₃(010)", "family": "junctions of β-Ga₂O₃'s alloys", "design": {"substrate": "beta-Al0.75In0.25GaO3", "face": "010", "first": "beta-Al0.75In0.25GaO3", "second": "beta-Al0.25Ga1.75O3"}, "junction": "β-Al₀.₇₅In₀.₂₅GaO₃/β-Al₀.₂₅Ga₁.₇₅O₃ on β-Al₀.₇₅In₀.₂₅GaO₃(010)", "structure": "β-gallia", "substrate": "β-Al₀.₇₅In₀.₂₅GaO₃", "face": "(010)", "method": {"program": "dft", "version": "0.2.0 for most permittivities and relaxations of superlattices", "settings": "PAW at 520 eV. Each layer is relaxed in r²SCAN as a strained bulk crystal. Its band edges are those of a dielectric-dependent hybrid, which is PBE0 with its share of exact exchange set once to the inverse of the layer's electronic permittivity in r²SCAN. r²SCAN adds the shifts from a finer k-mesh and from spin–orbit coupling. The potentials at the atoms of an r²SCAN superlattice line up the two layers, whose middles are held while the interfaces relax, and the barriers are the mean of its two interfaces'."}, "check_against_measurements": {"summary": "The barrier for electrons was compared with 10 measured junctions of β-(Al,Ga)₂O₃ on β-Ga₂O₃ (Bhuiyan et al., 2020, 2021 and 2023; Wakabayashi et al., 2018), each a valence offset from photoemission plus measured gaps, with up to 52% Al, which was rounded to eighths. Its mean error was 0.07 eV in a value and 0.12 eV in a change between two junctions, but nine of the ten come from one laboratory and are uncertain by 0.15 to 0.2 eV, and four are on (100), which isn't offered here since its calculated value depends by up to 0.2 eV on where the alloy's cell is cut. The barrier for holes, on which the type of alignment rests, failed its check, and the face's effect, alloys with In or more Al, other substrates and the gaps are unchecked.", "properties": {"barrier for electrons": {"bar": "met", "least_change_taken_as_resolved": "0.2 eV"}}, "failed": {"barrier for holes": "an error in a change of 0.133 eV, against a bar of 0.06 and 0.125 for predicting no change"}}, "warnings": "An alloy is one small ordered cell, the interfaces are undoped, and the atoms don't vibrate. Whether a layer could be grown, or would relax its strain, separate or take another structure, is untested.", "definitions": "The barrier for electrons is the second layer's conduction edge less the first's, and that for holes is the first's valence edge less the second's. Of the four methods, the last is the result, and the only one that the check against measurements speaks of. The substrate only sets the lattice in the plane. Strain is positive under tension, against a lattice that in an alloy is interpolated linearly between calculated ones.", "barriers_from_the_first_layer_into_the_second_eV": {"r²SCAN": {"electrons": -0.239, "holes": 0.067}, "HSE06": {"electrons": -0.199, "holes": 0.059}, "dielectric-dependent hybrid": {"electrons": -0.251, "holes": -0.035}, "that hybrid with spin–orbit coupling": {"electrons": -0.251, "holes": -0.036}}, "calculated_alignment": "between straddling and staggered, as one barrier is under 0.1 eV", "layers": [{"material": "β-Al₀.₇₅In₀.₂₅GaO₃", "is_an_ordered_model_of_an_alloy": true, "strains_along_the_cell_vectors_in_the_plane_percent": [0.0, 0.0], "principal_strains_in_the_plane_percent": [0.0, 0.0], "strain_along_the_growth_percent": -0.49, "mean_bonds_A": {"In–O": 2.13, "Al–O": 1.947, "Ga–O in tetrahedra": 1.844}, "electronic_permittivity_r2scan": 3.49, "share_of_exact_exchange": 0.287, "orbitals_of_the_edges_r2scan": {"valence": {"O 2p": 0.982, "Ga 3d": 0.01}, "conduction": {"O 2s": 0.294, "O 2p": 0.073, "In 5s": 0.153, "Al 3s": 0.122, "Ga 4s": 0.344, "Ga 4p": 0.009}}, "gap_eV": {"r²SCAN": 3.335, "HSE06": 4.442, "dielectric-dependent hybrid": 5.547, "that hybrid with spin–orbit coupling": 5.548}, "structure_before_relaxing_A": {"symbols": ["O", "O", "O", "O", "O", "O", "O", "O", "O", "O", "O", "O", "In", "Al", "Al", "Al", "Ga", "Ga", "Ga", "Ga"], "cell": [[5.79, 0.0, 0.0], [-2.845791, 11.933369, 0.0], [0.0, 0.0, 3.037]], "positions": [[0.167344, 1.969006, 0.0], [2.767448, 2.064473, 0.0], [0.076518, 5.918951, 0.0], [2.867691, 6.014418, 0.0], [0.176761, 9.868896, 0.0], [2.776865, 9.964363, 0.0], [4.290587, 0.047733, 1.5185], [1.599656, 3.902212, 1.5185], [4.19976, 3.997679, 1.5185], [-1.255551, 7.93569, 1.5185], [1.344553, 8.031157, 1.5185], [-1.346378, 11.885636, 1.5185], [3.004371, 4.057345, 0.0], [-0.060162, 7.876024, 0.0], [1.362733, 1.909339, 1.5185], [1.581476, 10.02403, 1.5185], [4.346929, 1.074003, 0.0], [-1.40272, 10.859366, 0.0], [0.020176, 4.892681, 1.5185], [2.924033, 7.040688, 1.5185]]}, "structure_after_relaxing_A": {"symbols": ["O", "O", "O", "O", "O", "O", "O", "O", "O", "O", "O", "O", "In", "Al", "Al", "Al", "Ga", "Ga", "Ga", "Ga"], "cell": [[5.79, 0.0, 0.0], [-2.845791, 11.933369, 0.0], [0.0, 0.0, 3.022105]], "positions": [[0.161648, 1.794958, -0.0], [2.673943, 1.900248, -0.0], [0.14448, 6.068286, 0.0], [2.919222, 6.204329, 0.0], [0.187159, 9.857999, -0.0], [2.715973, 9.954465, -0.0], [4.26565, -0.07098, 1.511052], [1.460451, 3.779613, 1.511052], [4.383364, 3.977913, 1.511052], [-1.143533, 7.99454, 1.511052], [1.336253, 8.132094, 1.511052], [-1.394857, 11.852549, 1.511052], [2.978129, 4.076707, 0.0], [0.004261, 7.948561, 0.0], [1.295653, 1.781348, 1.511052], [1.540155, 10.031874, 1.511052], [4.304867, 0.977028, -0.0], [-1.437656, 10.811824, -0.0], [0.067707, 5.015073, 1.511052], [2.979221, 7.245262, 1.511052]]}}, {"material": "β-Al₀.₂₅Ga₁.₇₅O₃", "is_an_ordered_model_of_an_alloy": true, "strains_along_the_cell_vectors_in_the_plane_percent": [0.09, 0.57], "principal_strains_in_the_plane_percent": [-0.04, 0.88], "strain_along_the_growth_percent": -0.47, "mean_bonds_A": {"Al–O": 1.945, "Ga–O": 1.996, "Ga–O in tetrahedra": 1.845}, "electronic_permittivity_r2scan": 3.67, "share_of_exact_exchange": 0.273, "orbitals_of_the_edges_r2scan": {"valence": {"O 2p": 0.985, "Ga 4p": 0.006, "Ga 3d": 0.006}, "conduction": {"O 2s": 0.313, "O 2p": 0.027, "Al 3s": 0.039, "Ga 4s": 0.607, "Ga 4p": 0.014}}, "gap_eV": {"r²SCAN": 3.163, "HSE06": 4.302, "dielectric-dependent hybrid": 5.26, "that hybrid with spin–orbit coupling": 5.261}, "structure_before_relaxing_A": {"symbols": ["O", "O", "O", "O", "O", "O", "O", "O", "O", "O", "O", "O", "Al", "Ga", "Ga", "Ga", "Ga", "Ga", "Ga", "Ga"], "cell": [[5.79, 0.0, 0.0], [-2.845791, 11.933369, 0.0], [0.0, 0.0, 3.015398]], "positions": [[0.167344, 1.969006, 0.0], [2.767448, 2.064473, 0.0], [0.076518, 5.918951, 0.0], [2.867691, 6.014418, 0.0], [0.176761, 9.868896, 0.0], [2.776865, 9.964363, 0.0], [4.290587, 0.047733, 1.507699], [1.599656, 3.902212, 1.507699], [4.19976, 3.997679, 1.507699], [-1.255551, 7.93569, 1.507699], [1.344553, 8.031157, 1.507699], [-1.346378, 11.885636, 1.507699], [3.004371, 4.057345, 0.0], [-0.060162, 7.876024, 0.0], [1.362733, 1.909339, 1.507699], [1.581476, 10.02403, 1.507699], [4.346929, 1.074003, 0.0], [-1.40272, 10.859366, 0.0], [0.020176, 4.892681, 1.507699], [2.924033, 7.040688, 1.507699]]}, "structure_after_relaxing_A": {"symbols": ["O", "O", "O", "O", "O", "O", "O", "O", "O", "O", "O", "O", "Al", "Ga", "Ga", "Ga", "Ga", "Ga", "Ga", "Ga"], "cell": [[5.79, 0.0, 0.0], [-2.845791, 11.933369, 0.0], [0.0, 0.0, 3.008886]], "positions": [[0.170218, 1.997951, -0.0], [2.797212, 2.136614, -0.0], [0.063455, 5.902069, 0.0], [2.868956, 5.934561, -0.0], [0.171076, 9.856447, 0.0], [2.787854, 9.985756, -0.0], [4.299043, 0.054314, 1.504443], [1.631251, 3.919968, 1.504443], [4.145121, 4.027813, 1.504443], [-1.277353, 7.899203, 1.504443], [1.352438, 8.017095, 1.504443], [-1.338587, 11.921898, 1.504443], [2.987944, 4.070692, 0.0], [-0.057272, 7.836987, -0.0], [1.392688, 1.926799, 1.504443], [1.573607, 10.033671, 1.504443], [4.355818, 1.103856, -0.0], [-1.396918, 10.869271, -0.0], [-0.000489, 4.850506, 1.504443], [2.916029, 6.988221, 1.504443]]}}], "superlattice": {"thicknesses_A": {"β-Al₀.₂₅Ga₁.₇₅O₃": 10.5, "β-Al₀.₇₅In₀.₂₅GaO₃": 10.6}, "atoms_held": [2, 5, 9, 12, 16, 19, 22, 25, 29, 32, 36, 39, 44, 47, 50, 53, 58, 61, 64, 67, 71, 74, 78, 81, 85, 88, 93, 96, 100, 103, 107, 110, 113, 116, 121, 124, 127, 130, 135, 138], "structure_before_relaxing_A": {"symbols": ["O", "O", "O", "O", "O", "O", "O", "O", "O", "O", "O", "O", "O", "O", "O", "O", "O", "O", "O", "O", "O", "O", "O", "O", "O", "O", "O", "O", "O", "O", "O", "O", "O", "O", "O", "O", "O", "O", "O", "O", "O", "O", "Al", "Al", "Al", "Al", "Ga", "Ga", "Ga", "Ga", "Ga", "Ga", "Ga", "Ga", "Ga", "Ga", "Ga", "Ga", "Ga", "Ga", "Ga", "Ga", "Ga", "Ga", "Ga", "Ga", "Ga", "Ga", "Ga", "Ga", "O", "O", "O", "O", "O", "O", "O", "O", "O", "O", "O", "O", "O", "O", "O", "O", "O", "O", "O", "O", "O", "O", "O", "O", "O", "O", "O", "O", "O", "O", "O", "O", "O", "O", "O", "O", "O", "O", "O", "O", "O", "O", "In", "In", "In", "Al", "Al", "Al", "Al", "Al", "Al", "Al", "Al", "Al", "Al", "Al", "Ga", "Ga", "Ga", "Ga", "Ga", "Ga", "Ga", "Ga", "Ga", "Ga", "Ga", "Ga", "Ga", "Ga"], "cell": [[5.79, 0.0, 0.0], [-2.845791, 11.933369, 0.0], [0.0, 0.0, 21.108468]], "positions": [[0.170218, 1.997951, 0.0], [0.170218, 1.997951, 3.008886], [0.170218, 1.997951, 6.017772], [0.170218, 1.997951, 9.026658], [2.797212, 2.136614, 3.008886], [2.797212, 2.136614, 6.017772], [2.797212, 2.136614, 9.026658], [0.063455, 5.902069, 0.0], [0.063455, 5.902069, 3.008886], [0.063455, 5.902069, 6.017772], [0.063455, 5.902069, 9.026658], [2.868956, 5.934561, 3.008886], [2.868956, 5.934561, 6.017772], [2.868956, 5.934561, 9.026658], [0.171076, 9.856447, 0.0], [0.171076, 9.856447, 3.008886], [0.171076, 9.856447, 6.017772], [0.171076, 9.856447, 9.026658], [2.787854, 9.985756, 3.008886], [2.787854, 9.985756, 6.017772], [2.787854, 9.985756, 9.026658], [4.299043, 0.054314, 1.504443], [4.299043, 0.054314, 4.513329], [4.299043, 0.054314, 7.522215], [1.631251, 3.919968, 1.504443], [1.631251, 3.919968, 4.513329], [1.631251, 3.919968, 7.522215], [1.631251, 3.919968, 10.531101], [4.145121, 4.027813, 1.504443], [4.145121, 4.027813, 4.513329], [4.145121, 4.027813, 7.522215], [-1.277353, 7.899203, 1.504443], [-1.277353, 7.899203, 4.513329], [-1.277353, 7.899203, 7.522215], [-1.277353, 7.899203, 10.531101], [1.352438, 8.017095, 1.504443], [1.352438, 8.017095, 4.513329], [1.352438, 8.017095, 7.522215], [-1.338587, 11.921898, 1.504443], [-1.338587, 11.921898, 4.513329], [-1.338587, 11.921898, 7.522215], [-1.338587, 11.921898, 10.531101], [2.987944, 4.070692, 0.0], [2.987944, 4.070692, 3.008886], [2.987944, 4.070692, 6.017772], [2.987944, 4.070692, 9.026658], [-0.057272, 7.836987, 3.008886], [-0.057272, 7.836987, 6.017772], [-0.057272, 7.836987, 9.026658], [1.392688, 1.926799, 1.504443], [1.392688, 1.926799, 4.513329], [1.392688, 1.926799, 7.522215], [1.573607, 10.033671, 1.504443], [1.573607, 10.033671, 4.513329], [1.573607, 10.033671, 7.522215], [1.573607, 10.033671, 10.531101], [4.355818, 1.103856, 0.0], [4.355818, 1.103856, 3.008886], [4.355818, 1.103856, 6.017772], [4.355818, 1.103856, 9.026658], [-1.396918, 10.869271, 3.008886], [-1.396918, 10.869271, 6.017772], [-1.396918, 10.869271, 9.026658], [-0.000489, 4.850506, 1.504443], [-0.000489, 4.850506, 4.513329], [-0.000489, 4.850506, 7.522215], [2.916029, 6.988221, 1.504443], [2.916029, 6.988221, 4.513329], [2.916029, 6.988221, 7.522215], [2.916029, 6.988221, 10.531101], [0.161648, 1.794958, 12.042154], [0.161648, 1.794958, 15.064259], [0.161648, 1.794958, 18.086364], [2.673943, 1.900248, 12.042154], [2.673943, 1.900248, 15.064259], [2.673943, 1.900248, 18.086364], [2.673943, 1.900248, 0.0], [0.14448, 6.068286, 12.042154], [0.14448, 6.068286, 15.064259], [0.14448, 6.068286, 18.086364], [2.919222, 6.204329, 12.042154], [2.919222, 6.204329, 15.064259], [2.919222, 6.204329, 18.086364], [2.919222, 6.204329, 0.0], [0.187159, 9.857999, 12.042154], [0.187159, 9.857999, 15.064259], [0.187159, 9.857999, 18.086364], [2.715973, 9.954465, 12.042154], [2.715973, 9.954465, 15.064259], [2.715973, 9.954465, 18.086364], [2.715973, 9.954465, 0.0], [1.419859, 11.862389, 10.531101], [1.419859, 11.862389, 13.553206], [1.419859, 11.862389, 16.575311], [1.419859, 11.862389, 19.597416], [1.460451, 3.779613, 13.553206], [1.460451, 3.779613, 16.575311], [1.460451, 3.779613, 19.597416], [4.383364, 3.977913, 10.531101], [4.383364, 3.977913, 13.553206], [4.383364, 3.977913, 16.575311], [4.383364, 3.977913, 19.597416], [-1.143533, 7.99454, 13.553206], [-1.143533, 7.99454, 16.575311], [-1.143533, 7.99454, 19.597416], [1.336253, 8.132094, 10.531101], [1.336253, 8.132094, 13.553206], [1.336253, 8.132094, 16.575311], [1.336253, 8.132094, 19.597416], [-1.394857, 11.852549, 13.553206], [-1.394857, 11.852549, 16.575311], [-1.394857, 11.852549, 19.597416], [2.978129, 4.076707, 12.042154], [2.978129, 4.076707, 15.064259], [2.978129, 4.076707, 18.086364], [0.004261, 7.948561, 12.042154], [0.004261, 7.948561, 15.064259], [0.004261, 7.948561, 18.086364], [0.004261, 7.948561, 0.0], [1.295653, 1.781348, 10.531101], [1.295653, 1.781348, 13.553206], [1.295653, 1.781348, 16.575311], [1.295653, 1.781348, 19.597416], [1.540155, 10.031874, 13.553206], [1.540155, 10.031874, 16.575311], [1.540155, 10.031874, 19.597416], [4.304867, 0.977028, 12.042154], [4.304867, 0.977028, 15.064259], [4.304867, 0.977028, 18.086364], [-1.437656, 10.811824, 12.042154], [-1.437656, 10.811824, 15.064259], [-1.437656, 10.811824, 18.086364], [-1.437656, 10.811824, 0.0], [0.067707, 5.015073, 10.531101], [0.067707, 5.015073, 13.553206], [0.067707, 5.015073, 16.575311], [0.067707, 5.015073, 19.597416], [2.979221, 7.245262, 13.553206], [2.979221, 7.245262, 16.575311], [2.979221, 7.245262, 19.597416]]}, "structure_after_relaxing_A": {"symbols": ["O", "O", "O", "O", "O", "O", "O", "O", "O", "O", "O", "O", "O", "O", "O", "O", "O", "O", "O", "O", "O", "O", "O", "O", "O", "O", "O", "O", "O", "O", "O", "O", "O", "O", "O", "O", "O", "O", "O", "O", "O", "O", "Al", "Al", "Al", "Al", "Ga", "Ga", "Ga", "Ga", "Ga", "Ga", "Ga", "Ga", "Ga", "Ga", "Ga", "Ga", "Ga", "Ga", "Ga", "Ga", "Ga", "Ga", "Ga", "Ga", "Ga", "Ga", "Ga", "Ga", "O", "O", "O", "O", "O", "O", "O", "O", "O", "O", "O", "O", "O", "O", "O", "O", "O", "O", "O", "O", "O", "O", "O", "O", "O", "O", "O", "O", "O", "O", "O", "O", "O", "O", "O", "O", "O", "O", "O", "O", "O", "O", "In", "In", "In", "Al", "Al", "Al", "Al", "Al", "Al", "Al", "Al", "Al", "Al", "Al", "Ga", "Ga", "Ga", "Ga", "Ga", "Ga", "Ga", "Ga", "Ga", "Ga", "Ga", "Ga", "Ga", "Ga"], "cell": [[5.79, 0.0, 0.0], [-2.845791, 11.933369, 0.0], [0.0, 0.0, 21.108468]], "positions": [[0.18581, 1.88262, -0.068104], [0.174002, 1.976535, 2.990287], [0.170218, 1.997951, 6.017772], [0.201581, 1.899529, 9.082189], [2.793249, 2.134571, 2.992879], [2.797212, 2.136614, 6.017772], [2.772183, 2.097623, 9.063073], [0.093621, 6.018412, 0.023897], [0.064051, 5.91553, 3.012378], [0.063455, 5.902069, 6.017772], [0.091847, 5.961986, 8.994953], [2.867396, 5.951973, 2.992034], [2.868956, 5.934561, 6.017772], [2.87051, 5.962778, 9.054803], [0.163883, 9.821867, -0.053281], [0.168252, 9.847866, 2.999932], [0.171076, 9.856447, 6.017772], [0.171167, 9.86582, 9.023936], [2.782324, 9.974611, 2.992329], [2.787854, 9.985756, 6.017772], [2.791434, 9.957854, 9.045317], [4.288598, 0.038054, 1.493489], [4.299043, 0.054314, 4.513329], [4.30505, 0.054713, 7.52366], [1.615913, 3.917064, 1.494524], [1.631251, 3.919968, 4.513329], [1.625003, 3.914568, 7.520032], [1.546486, 3.826189, 10.399049], [4.146776, 4.047882, 1.531155], [4.145121, 4.027813, 4.513329], [4.144895, 4.029026, 7.492548], [-1.25031, 7.906649, 1.432139], [-1.277353, 7.899203, 4.513329], [-1.283813, 7.908162, 7.523649], [-1.21659, 7.945867, 10.592074], [1.340438, 8.027485, 1.44199], [1.352438, 8.017095, 4.513329], [1.353607, 8.028539, 7.521192], [-1.344655, 11.882831, 1.484575], [-1.338587, 11.921898, 4.513329], [-1.33696, 11.908162, 7.523599], [-1.363171, 11.908213, 10.54511], [2.973136, 4.061195, 0.061722], [2.985631, 4.072794, 3.017215], [2.987944, 4.070692, 6.017772], [2.971954, 4.055354, 8.960593], [-0.068101, 7.849651, 2.987284], [-0.057272, 7.836987, 6.017772], [-0.060011, 7.881463, 9.031791], [1.374434, 1.892667, 1.465558], [1.392688, 1.926799, 4.513329], [1.380583, 1.902575, 7.544658], [1.576248, 10.029529, 1.469142], [1.573607, 10.033671, 4.513329], [1.577428, 10.038476, 7.528026], [1.576324, 10.034681, 10.56328], [4.334989, 1.059219, -0.036919], [4.349485, 1.094364, 2.996311], [4.355818, 1.103856, 6.017772], [4.346662, 1.09256, 9.042124], [-1.4013, 10.863121, 3.006106], [-1.396918, 10.869271, 6.017772], [-1.404835, 10.869249, 9.037808], [-0.003187, 4.894861, 1.488172], [-0.000489, 4.850506, 4.513329], [-0.00524, 4.864044, 7.524614], [2.924983, 7.009925, 1.481344], [2.916029, 6.988221, 4.513329], [2.910952, 6.993713, 7.524412], [2.945096, 7.102982, 10.516026], [0.182442, 1.864824, 12.043112], [0.161648, 1.794958, 15.064259], [0.16507, 1.840988, 18.09068], [2.6921, 1.92396, 12.044686], [2.673943, 1.900248, 15.064259], [2.686422, 1.918049, 18.082652], [2.771316, 2.093206, -0.048891], [0.101254, 5.996803, 12.009777], [0.14448, 6.068286, 15.064259], [0.108069, 6.012336, 18.122348], [2.890232, 6.164309, 12.080304], [2.919222, 6.204329, 15.064259], [2.897876, 6.180034, 18.060841], [2.863359, 5.962593, -0.03688], [0.170916, 9.841288, 12.085407], [0.187159, 9.857999, 15.064259], [0.178281, 9.842414, 18.104168], [2.755423, 9.971306, 12.118006], [2.715973, 9.954465, 15.064259], [2.712774, 9.976176, 18.078539], [2.746692, 9.975816, -0.085763], [1.436897, 11.946345, 10.527463], [1.422876, 11.873877, 13.547874], [1.419859, 11.862389, 16.575311], [1.418442, 11.87997, 19.601963], [1.479481, 3.782199, 13.536326], [1.460451, 3.779613, 16.575311], [1.538522, 3.828969, 19.724668], [4.254975, 4.006161, 10.30771], [4.379268, 3.960914, 13.528948], [4.383364, 3.977913, 16.575311], [4.255081, 4.022797, 19.816105], [-1.140619, 7.967025, 13.562152], [-1.143533, 7.99454, 16.575311], [-1.180798, 7.923718, 19.596615], [1.335609, 8.053106, 10.582108], [1.331457, 8.120202, 13.55845], [1.336253, 8.132094, 16.575311], [1.336122, 8.085304, 19.594389], [-1.386329, 11.880751, 13.565674], [-1.394857, 11.852549, 16.575311], [-1.363293, 11.906058, 19.590065], [3.00591, 4.076565, 11.978959], [2.978129, 4.076707, 15.064259], [3.003497, 4.078437, 18.140859], [-0.011046, 7.90308, 12.054157], [0.004261, 7.948561, 15.064259], [-0.011675, 7.91089, 18.101462], [-0.027602, 7.886067, -0.01824], [1.359612, 1.851966, 10.554873], [1.310257, 1.810136, 13.567995], [1.295653, 1.781348, 16.575311], [1.34939, 1.847412, 19.577687], [1.535765, 10.030649, 13.568927], [1.540155, 10.031874, 16.575311], [1.534296, 10.018121, 19.573927], [4.337405, 1.016784, 12.05935], [4.304867, 0.977028, 15.064259], [4.321113, 0.980506, 18.085002], [-1.41231, 10.84633, 12.054738], [-1.437656, 10.811824, 15.064259], [-1.434561, 10.823643, 18.097035], [-1.416255, 10.834194, -0.028883], [0.036265, 4.920957, 10.495712], [0.071211, 4.997435, 13.556558], [0.067707, 5.015073, 16.575311], [0.037418, 4.945255, 19.647071], [2.975308, 7.240887, 13.557021], [2.979221, 7.245262, 16.575311], [2.952745, 7.126256, 19.627231]]}}, "run_times": ["r²SCAN relaxation of a strained layer in the DFT code, 2 runs (20 atoms): 25 to 53 s each on 16 vCPUs (AMD EPYC, Intel Xeon).", "r²SCAN bands and permittivity of a strained layer in the DFT code, 2 runs (20 atoms): 79 to 137 s each on 16 vCPUs (AMD EPYC, Intel Xeon).", "r²SCAN, HSE06, dielectric-dependent hybrid and spin–orbit levels of a strained layer in the DFT code, 2 runs (20 atoms): 141 to 150 s each on 16 vCPUs (AMD EPYC, Intel Xeon).", "r²SCAN relaxation of the superlattice (140 atoms): 89 s on 16 vCPUs (AMD EPYC)."]}